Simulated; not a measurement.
{"title": "F₂ breaking the last Si–Si back bond of (*Si)SiF₃, on Si(111), with one F on each top Si atom (after 2 F₂)", "sort": "cleavage of the last back bond", "process": "chemical etching, by neutral molecules or atoms in a vacuum, with no ions, light or solvent", "equation": "(*Si)SiF₃ + F₂(g) → *SiF + SiF₄(g)", "notation": "A star marks an atom that is bound to the rest of the solid, a dot a dangling bond, and (g) one molecule or atom in the gas.", "surface": "Si(111), with one F on each top Si atom. The surface had already been through (*Si)₃SiF + F₂(g) → (*Si)₂SiF₂ + *SiF. Then came (*Si)₂SiF₂ + F₂(g) → (*Si)SiF₃ + *SiF. Each earlier step gave the lowest such product that a search found, whatever its barrier. A freer search of one of those steps ended with another bond broken, and the search for this step didn't start from that form, whatever its energy.", "molecules": ["F₂, fluorine"], "series": [{"series": "A molecule breaks one of a surface atom's bonds (the proton's relay: none; the surface: Si(111), with one F on each top Si atom; the site: 1; the bond: to *Si (a back bond); the atom's end groups: F₃; the atom's bonds to the solid: 1; the earlier steps: 2 × F₂)", "what_changes": "the etchant", "here": "F₂"}, {"series": "A molecule breaks one of a surface atom's bonds (the etchant: F₂; the proton's relay: none; the atom's end groups: F₃; the atom's bonds to the solid: 1; the earlier steps: 2 × F₂; the kind of bond: one to the solid)", "what_changes": "the surface and its site", "here": "Si(111), with one F on each top Si atom; site 1; (*Si)SiF₃; bond to *Si (a back bond)"}, {"series": "A molecule breaks one of a surface atom's bonds (the etchant: F₂; the proton's relay: none; the surface: Si(111), with one F on each top Si atom; the site: 1; the atom's end groups at first: F; the kind of bond: one to the solid; the earlier steps' gas: F₂)", "what_changes": "the number of earlier steps on that atom", "here": "2, (*Si)SiF₃, bond to *Si (a back bond)"}, {"series": "A molecule breaks one of a surface atom's bonds (the etchant: X₂; the proton's relay: none; the surface: Si(111), with one X on each top Si atom; the site: 1; the bond: to *Si (a back bond); the atom's end groups: X₃; the atom's bonds to the solid: 1; the earlier steps: 2 × X₂)", "what_changes": "the halogen X", "here": "F"}], "method": {"slab": "The slab was cut from the bulk crystal, with 3 bilayers and an H-capped back. The lowest bilayer and its H are held. For this record DFT relaxed all but the 27 held atoms of the slab's 76 (Si₅₄H₉F₁₃), in a periodic cell of 11.53 by 11.53 Å at 120° (1.15 nm²) that is 25 Å high.", "dft": "Plane-wave PAW DFT, with a cutoff of 570 eV (around which the plane waves fade out), a 2×2 mesh of k-points shifted from Γ by 0.5 and 0.5 of a step, Gaussian smearing of 0.01 eV and a dipole correction. Each gas is one molecule in a box, at the same cutoff. Structures were converged on r²SCAN+rVV10's own forces, to 0.03 eV/Å unless a doubt says otherwise, by our optimiser, in which a learned potential only chooses the next point. Each energy is then a single point with a search for lower electronic states, magnetic ones included. The values in HSE06-D3(BJ), rev-vdW-DF2 and RPBE are such single points on r²SCAN+rVV10's structures, and not those methods' own minima or saddles. RPBE has no dispersion term, so can put a state that dispersion binds, as it does a large adsorbed molecule, far too high.", "search": "Paths were searched with the potential PET-MAD (PET-MAD-S 1.6, learned from r²SCAN without spin), with D3(BJ) added. From 1 choice of reacting atoms it relaxed 112 poses with the bonds half made, tried to climb from 16 of them to saddles, and drove the bonds from 26 other starts, and found 1 path. One of the lowest paths was then tried in DFT. Each saddle has a negative curvature in DFT, and was followed down on both sides. A lower path, or another reaction altogether, may exist. Any barrier between the gas and the path's start wasn't searched for in DFT. Beside those counts, a second search from 40 new starts, with another learned potential, offered DFT no further path. Paths that begin after some other reaction were refused. That was so for 9 of the first search's tries, so another reaction may come first. The lowest product was also sought by a second search, from new starts. A further try sought open lines along which to lead the etchant to the bond, but none looked promising in PET-MAD, so DFT followed none.", "zero_point_terms": "They are harmonic, from the vibrations of 13 atoms at and around the reacting bonds, with all the others held.", "warnings": "The optimiser's points go through the program's interface for dynamics, which can warn of a trajectory's energy whenever the search jumps to an unrelated structure. A real change of electronic state at a given structure shows against its single point, and is then listed as a doubt."}, "known_errors": ["Where 17 saddles from the same search were set against experiments, mostly for small molecules on silicon and metals, r²SCAN+rVV10's energy from the gas was off by 0.38 eV on average (70% of their mean size), and too low in 16. Against seven measured activation energies of eliminations from silanes, halodisilanes and germanes in the gas, r²SCAN+rVV10 with zero-point terms was off by 0.18 eV on average (8%), and missed our mark on the changes between like reactions (0.28 eV off, or about 100% of their mean size). On those molecules ωB97M-V (7%) and CCSD(T) (5%) met our marks. The highest step of one atom's removal didn't predict the measured activation energies of eight whole etches of Si and SiO₂, and missed our mark. Three of those, all by halogens or their atoms, had a stage for which no path to a stable product was found, and the other five were off by 0.8 eV on average (about 80%).", "In a random 44 steps with a whole barrier, a harder search from another seed moved that by a mean 0.04 eV (3%), and lowered no highest saddle by over 0.05 eV, but in two it found only a barrier 0.3 or 0.5 eV (5 or 48%) higher. Of eight with a partial or stray path, it lowered one by 1.05 eV (75% of those barriers' mean). Of 11 with no barrier, it gave a saddle in one. ", "Energies are electronic ones, extrapolated to no smearing, with no zero-point, thermal or entropy terms and no spin–orbit coupling. They hold for this slab and coverage, and the slab's size wasn't varied for this case.", "A surface that earlier steps prepared may not be in its lowest form. ", "The earlier steps leave the group in a pit, where its neighbours' new atoms can press on it, and its leaving relieves that strain. "], "doubts": ["In this step both of the molecule's halves form new bonds. A step in which one atom is taken and the rest escapes as a radical wasn't searched, and may be easier.", "The full, ordered layer is an idealised ending.", "In the surface before the step F74 lies 2.4 Å under Si46, where it may not get directly from the gas.", "Some of these results are doubtful; see the notes after them."], "reacting_bonds": {"mechanism_searched": "The reacting Si atom gains F, and the Si atom from which it parts gains F.", "site_and_mechanism": "directly", "bonds_to_form": ["Si46–F77", "Si45–F78"], "bonds_to_break": ["F77–F78", "Si46–Si45"]}, "outcome": "Two saddles were found on the path. The etchant first binds elsewhere (Si53–F77), so the path includes its moves there and back.", "values": [{"quantity": "barrier, from where the etchant first binds, with further reactions", "definition": "The energy of saddle 2 less that of intermediate 1. It's the path's largest rise from a minimum to a later saddle. It isn't that of the equation as written, since other bonds have changed too (in intermediate 1, Si45–Si48 parted).", "eV": {"r²SCAN+rVV10": 1.46, "HSE06-D3(BJ)": 1.57, "rev-vdW-DF2": 1.29, "RPBE": 1.27}, "agreement": "The slab's 3 methods with dispersion span 0.28 eV, or 19% of r²SCAN+rVV10's value.", "zero_point_term_to_add_eV": {"r²SCAN+rVV10": -0.03}}, {"quantity": "saddle's energy from the gas", "definition": "The energy of saddle 1 less that of the reactants apart. It's negative where the saddle lies below the gas's level.", "eV": {"r²SCAN+rVV10": 0.02, "HSE06-D3(BJ)": 0.24, "rev-vdW-DF2": 0.12, "RPBE": 0.54}, "agreement": "The slab's 3 methods with dispersion agree on the sign, and span 0.22 eV.", "zero_point_term_to_add_eV": {"r²SCAN+rVV10": 0.02}}, {"quantity": "reverse barrier, for a part of the step", "definition": "The energy of saddle 1 less that of the path's end. It's the largest such rise on the way back from the path's end.", "eV": {"r²SCAN+rVV10": 7.31, "HSE06-D3(BJ)": 7.38, "rev-vdW-DF2": 7.16, "RPBE": 7.24}, "agreement": "The slab's 3 methods with dispersion span 0.22 eV, or 3% of r²SCAN+rVV10's value.", "zero_point_term_to_add_eV": {"r²SCAN+rVV10": -0.06}}, {"quantity": "adsorption energy", "definition": "The energy of the path's start less that of the reactants apart. It's negative where the gas binds, before it reacts. Only places near the reacting sites were searched.", "eV": {"r²SCAN+rVV10": -0.1, "HSE06-D3(BJ)": -0.03, "rev-vdW-DF2": -0.06, "RPBE": 0.1}, "agreement": "The slab's 3 methods with dispersion agree on the sign, and span 0.07 eV. RPBE, without dispersion, has the opposite sign to r²SCAN+rVV10.", "zero_point_term_to_add_eV": {"r²SCAN+rVV10": 0.02}}, {"quantity": "reaction energy", "definition": "The energy of the products apart less that of the reactants apart. It's negative where the step releases energy. The surface after was relaxed from this path's end, and may not be in its lowest form.", "eV": {"HSE06-D3(BJ)": -6.8, "rev-vdW-DF2": -6.76, "RPBE": -6.98}, "zero_point_term_to_add_eV": {"r²SCAN+rVV10": 0.06}}, {"quantity": "reaction energy to the lowest product found", "definition": "The same equation's energy, to the lowest product of a separate search over sites and conformers, which a learned potential proposed and DFT relaxed. No path to that product was calculated. This case's series take this value. Its route or site: directly. In it Si45 is bonded to F78, Si54, Si48 and Si30; F78 is bonded to Si45.", "eV": {"r²SCAN+rVV10": -8.26, "HSE06-D3(BJ)": -8.13, "rev-vdW-DF2": -7.93, "RPBE": -8.19}, "agreement": "The slab's 3 methods with dispersion agree on the sign, and span 0.33 eV, or 4% of r²SCAN+rVV10's value. RPBE, without dispersion, has the same sign as r²SCAN+rVV10."}, {"quantity": "reaction energy before anything leaves", "definition": "The energy of the path's end less that of the reactants apart.", "eV": {"r²SCAN+rVV10": -7.29, "HSE06-D3(BJ)": -7.13, "rev-vdW-DF2": -7.04, "RPBE": -6.7}, "agreement": "The slab's 3 methods with dispersion agree on the sign, and span 0.25 eV, or 3% of r²SCAN+rVV10's value. RPBE, without dispersion, has the same sign as r²SCAN+rVV10.", "zero_point_term_to_add_eV": {"r²SCAN+rVV10": 0.07}}, {"quantity": "desorption energy of what leaves", "definition": "The energy of the products apart less that of the path's end. It includes the surface's relaxation afterwards, and no barrier to it was searched for. In r²SCAN+rVV10 its surface after the step lies 1.37 eV above the lowest product found, so a better way to the gas may need up to that much less.", "eV": {"r²SCAN+rVV10": 0.4, "HSE06-D3(BJ)": 0.34, "rev-vdW-DF2": 0.28, "RPBE": -0.28}, "agreement": "The slab's 3 methods with dispersion agree on the sign, and span 0.12 eV, or 30% of r²SCAN+rVV10's value. RPBE, without dispersion, has the opposite sign to r²SCAN+rVV10.", "zero_point_term_to_add_eV": {"r²SCAN+rVV10": -0.02}}], "notes": ["Where two minima follow each other on the path, the saddle between them wasn't located. They can differ in conformation or in bonding."], "states": {"about": "All of these are r²SCAN+rVV10's, unless a key names another method. An atom's number is its place in the cell, and a bonded neighbour is any atom within about 1.3 times the sum of the covalent radii, which at a saddle can be a mere contact. Energies count from the surface before the step, with any arriving gas far away. An imaginary wavenumber is from DFT's curvature along a direction that the optimiser's model gave, so its size is a lower limit. Bader's charges are left out where their basins were doubtful, and on a slab with covalent bonds between like atoms, where their signs can mislead. Löwdin's are on another scale, and are too positive by the electrons that their orbitals miss, as their mean shows. A slab's gap and edges are those of the whole thin slab at its k-points, surface states and underside included, so they aren't the material's own. Those points omit Γ, so they can overstate even the slab's gap, and serve only to compare states. Where a molecule has no bound empty level, its LUMO is a state of its box. The dipole is the whole cell's, and is positive where its positive end is on top.", "in_order": [{"state": "the surface before the step", "is": "a minimum", "lengths_Å": {"Si46–Si45": 2.37}, "bonded_neighbours_Å": {"Si45": "Si48 2.34, Si54 2.34, Si46 2.37, Si30 2.47", "Si46": "F64 1.57, F75 1.58, F73 1.58, Si45 2.37"}, "loewdin_charges_e": {"Si45": -0.1, "Si46": 1.7, "mean of all atoms": 0.05}, "gap_eV": {"r²SCAN+rVV10": 1.43, "HSE06-D3(BJ)": 1.86}, "band_edges_from_the_vacuum_eV": {"r²SCAN+rVV10": {"highest_filled": -6.97, "lowest_empty": -5.55}, "HSE06-D3(BJ)": {"highest_filled": -7.37, "lowest_empty": -5.51}}, "dipole_e_Å": -1.26}, {"state": "the arriving gas", "is": "a molecule of F₂", "lengths_Å": {"F77–F78": 1.4}, "bonded_neighbours_Å": {"F77": "F78 1.40", "F78": "F77 1.40"}, "loewdin_charges_e": {"F77": 0.02, "F78": 0.02, "mean of all atoms": 0.02}, "homo_lumo_gap_eV": {"r²SCAN+rVV10": 4.73, "HSE06-D3(BJ)": 7.19}}, {"state": "the path's start", "is": "a minimum", "energy_eV": -0.1, "lengths_Å": {"Si46–F77": 4.86, "Si45–F78": 4.59, "F77–F78": 1.4, "Si46–Si45": 2.37}, "bonded_neighbours_Å": {"Si45": "Si48 2.34, Si54 2.34, Si46 2.37, Si30 2.48", "Si46": "F64 1.57, F75 1.58, F73 1.58, Si45 2.37", "F77": "F78 1.40", "F78": "F77 1.40"}, "loewdin_charges_e": {"Si45": -0.09, "Si46": 1.7, "F77": 0.02, "F78": 0.02, "mean of all atoms": 0.05}, "gap_eV": {"r²SCAN+rVV10": 1.43, "HSE06-D3(BJ)": 1.87}, "dipole_e_Å": -1.25}, {"state": "saddle 1", "is": "a saddle", "energy_eV": 0.02, "lengths_Å": {"Si46–F77": 4.28, "Si45–F78": 3.3, "F77–F78": 1.41, "Si46–Si45": 2.38}, "angles_deg": {"F78–F77–Si46": 52, "Si45–Si46–F77": 80, "F77–F78–Si45": 145, "Si46–Si45–F78": 76}, "imaginary_wavenumber_per_cm": 54, "bonded_neighbours_Å": {"Si45": "Si48 2.35, Si54 2.35, Si46 2.38, Si30 2.50", "Si46": "F64 1.57, F75 1.58, F73 1.58, Si45 2.38", "F77": "F78 1.41", "F78": "F77 1.41"}, "loewdin_charges_e": {"Si45": -0.08, "Si46": 1.7, "F77": 0.04, "F78": 0.0, "mean of all atoms": 0.05}, "gap_eV": {"r²SCAN+rVV10": 0.77, "HSE06-D3(BJ)": 1.85}, "dipole_e_Å": -1.19}, {"state": "intermediate 1", "is": "a minimum", "energy_eV": -5.91, "lengths_Å": {"Si46–F77": 4.92, "Si45–F78": 1.98, "F77–F78": 3.25, "Si46–Si45": 2.35}, "bonded_neighbours_Å": {"Si45": "F74 1.86, F78 1.98, Si54 2.33, Si46 2.35, Si30 2.46", "Si46": "F64 1.57, F75 1.58, F73 1.58, Si45 2.35", "F77": "Si53 1.62", "F78": "Si48 1.68, Si45 1.98"}, "loewdin_charges_e": {"Si45": 0.38, "Si46": 1.72, "F77": -0.46, "F78": -0.42, "mean of all atoms": 0.05}, "gap_eV": {"r²SCAN+rVV10": 1.4, "HSE06-D3(BJ)": 1.82}, "dipole_e_Å": -1.28, "other_bonds_since_the_reactants": "Si45–F74, Si48–F78 and Si53–F77 formed, and Si45–Si48 parted"}, {"state": "intermediate 2", "is": "a minimum", "energy_eV": -4.57, "lengths_Å": {"Si46–F77": 2.71, "Si45–F78": 2.53, "F77–F78": 5.98, "Si46–Si45": 2.47}, "other_bonds_since_the_reactants": "Si30–F78, Si41–Si45, Si48–F78 and Si54–F77 formed, and Si41–Si54 parted"}, {"state": "saddle 2", "is": "a saddle", "energy_eV": -4.45, "lengths_Å": {"Si46–F77": 2.09, "Si45–F78": 2.51, "F77–F78": 5.69, "Si46–Si45": 2.66}, "angles_deg": {"F78–F77–Si46": 46, "Si45–Si46–F77": 87, "F77–F78–Si45": 13, "Si46–Si45–F78": 120}, "imaginary_wavenumber_per_cm": 117, "bonded_neighbours_Å": {"Si45": "Si54 2.39, Si48 2.44, Si30 2.53, Si41 2.55, Si46 2.66", "Si46": "F75 1.57, F64 1.57, F73 1.59, F77 2.09, Si45 2.66", "F77": "Si54 1.66, Si46 2.09", "F78": "Si30 1.88, Si48 2.28"}, "loewdin_charges_e": {"Si45": -0.06, "Si46": 1.83, "F77": -0.41, "F78": -0.52, "mean of all atoms": 0.05}, "gap_eV": {"r²SCAN+rVV10": 1.13, "HSE06-D3(BJ)": 1.55}, "dipole_e_Å": -0.97, "other_bonds_since_the_reactants": "Si30–F78, Si41–Si45, Si48–F78 and Si54–F77 formed"}, {"state": "the path's end", "is": "a minimum", "energy_eV": -7.29, "lengths_Å": {"Si46–F77": 1.57, "Si45–F78": 1.69, "F77–F78": 6.09, "Si46–Si45": 4.56}, "bonded_neighbours_Å": {"Si45": "F78 1.69, Si54 2.36, Si48 2.38, Si30 2.39", "Si46": "F75 1.55, F64 1.56, F73 1.56, F77 1.57", "F77": "Si46 1.57", "F78": "Si45 1.69"}, "loewdin_charges_e": {"Si45": 0.46, "Si46": 2.16, "F77": -0.47, "F78": -0.49, "mean of all atoms": 0.05}, "gap_eV": {"r²SCAN+rVV10": 1.43, "HSE06-D3(BJ)": 1.87}, "dipole_e_Å": -1.01}, {"state": "the surface after the step", "is": "a minimum", "lengths_Å": {"Si45–F78": 1.69}, "bonded_neighbours_Å": {"Si45": "F78 1.69, Si54 2.36, Si48 2.38, Si30 2.38", "F78": "Si45 1.69"}, "loewdin_charges_e": {"Si45": 0.45, "F78": -0.49, "mean of all atoms": 0.05}, "gap_eV": {"r²SCAN+rVV10": 1.43, "HSE06-D3(BJ)": 1.88}, "band_edges_from_the_vacuum_eV": {"r²SCAN+rVV10": {"highest_filled": -6.75, "lowest_empty": -5.32}, "HSE06-D3(BJ)": {"highest_filled": -7.13, "lowest_empty": -5.25}}, "dipole_e_Å": -1.1}, {"state": "the leaving gas", "is": "a molecule of SiF₄", "lengths_Å": {"Si46–F77": 1.56}, "bonded_neighbours_Å": {"Si46": "F75 1.56, F77 1.56, F73 1.56, F64 1.56", "F77": "Si46 1.56"}, "loewdin_charges_e": {"Si46": 2.19, "F77": -0.47, "mean of all atoms": 0.06}, "homo_lumo_gap_eV": {"r²SCAN+rVV10": 10.51, "HSE06-D3(BJ)": 11.53}}]}, "structures": {"about": "Positions in Å of the reacting groups and the atoms that hold them, with the vacuum along +z. The minima and saddles are r²SCAN+rVV10's. The slab is periodic in its plane, so two bonded atoms may be printed a cell apart.", "the path's start": "Si30 3.87 2.26 11.60; Si41 2.04 -1.09 13.71; Si45 3.97 2.03 14.06; Si46 4.02 3.29 16.07; Si48 5.89 0.80 14.57; Si54 1.91 1.05 14.57; F64 3.84 2.19 17.17; F73 2.82 4.30 16.27; F75 5.37 4.03 16.46; F77 4.38 -0.91 18.48; F78 3.23 -0.39 17.89", "saddle 1": "Si30 3.87 2.26 11.63; Si41 2.04 -1.09 13.77; Si45 3.97 2.05 14.12; Si46 4.01 3.37 16.09; Si48 5.91 0.83 14.59; Si54 1.88 1.08 14.59; F64 3.81 2.33 17.26; F73 2.81 4.39 16.25; F75 5.36 4.11 16.45; F77 4.35 -0.54 17.82; F78 3.84 -0.18 16.55", "saddle 2": "Si30 3.92 2.07 11.62; Si41 2.31 -0.82 13.71; Si45 3.49 1.41 14.03; Si46 3.59 3.02 16.13; Si48 5.77 0.81 14.63; Si54 1.41 1.53 15.19; F64 3.14 4.45 16.60; F73 5.09 3.34 15.70; F75 3.71 2.03 17.34; F77 1.53 2.74 16.31; F78 5.42 1.28 12.43", "the path's end": "Si30 3.84 2.29 11.39; Si41 1.93 -1.15 13.88; Si45 3.90 1.72 13.71; Si46 3.75 4.25 17.51; Si48 5.99 1.12 14.67; Si54 1.83 1.11 14.68; F64 5.08 5.02 17.71; F73 4.01 2.85 16.87; F75 3.04 4.06 18.89; F77 2.80 5.05 16.55; F78 3.91 0.15 13.11"}, "notes_on_the_results": {"doubts": ["Intermediate 2 lies 1.35 eV above intermediate 1. No path up to it was converged, so a higher saddle may lie there.", "By intermediate 1, Si45–Si48 parted too. The equation doesn't show that, and the energies include it.", "By intermediate 2, Si41–Si54 parted too. The equation doesn't show that, and the energies include it.", "The surface after the step has F78 on the far side of Si45 from the bond that parted. ", "At saddle 1 none of the step's own bonds is clearly forming or breaking: each is either well beyond a bond's length or little changed by the unstable mode, in which F78 moves most. So it's either a very loose saddle or that of another motion on the way, such as a group's turning. Values that rest on it are this path's, and a better path may lie lower."]}, "run_times": ["search for the lowest product with the learned potential PET-MAD and D3(BJ), 4 runs (74 to 78 atoms): 145 to 275 s each on 16 vCPUs (AMD EPYC, Intel Xeon).", "r²SCAN+rVV10 relaxation, with the learned potential PET-MAD choosing the steps, 15 runs (72 to 78 atoms): 29 to 113 s each on 16 vCPUs (AMD EPYC, Intel Xeon).", "r²SCAN+rVV10 single point, with a search for lower electronic states, 21 runs (72 to 78 atoms): 42 to 191 s each on 16 vCPUs (AMD EPYC, Intel Xeon).", "r²SCAN+rVV10 relaxation of a molecule in the DFT code, with the learned potential PET-MAD choosing the steps, 3 runs (2 to 5 atoms): 16 to 28 s each on 8 vCPUs (AMD EPYC).", "r²SCAN+rVV10 single point of a molecule in the DFT code, with a search for lower electronic states, 3 runs (2 to 5 atoms): 18 to 32 s each on 8 vCPUs (AMD EPYC).", "relaxations with the learned potential PET-MAD and D3(BJ) (76 atoms): 216 s on 8 vCPUs (AMD EPYC).", "search for the step's paths with the learned potential PET-MAD and D3(BJ) (78 atoms): 3,591 s on 16 vCPUs (AMD EPYC).", "starts for a second search with the learned potential PET-MAD and D3(BJ) (78 atoms): 344 s on 8 vCPUs (AMD EPYC).", "searches for saddles and their ends with a learned potential, and not DFT (78 atoms): 184 s on one shared H100.", "r²SCAN+rVV10 search for saddles and their ends in the DFT code, with the learned potential PET-MAD choosing the steps (78 atoms): 1,348 s on 16 vCPUs (AMD EPYC).", "first guesses at the step's saddles with the learned potential PET-MAD and D3(BJ) (78 atoms): 218 s on 16 vCPUs (Intel Xeon).", "relaxations with a learned potential, and not DFT (73 atoms): 21 s on one shared H100.", "checks of the proposed structures with the learned potential PET-MAD and D3(BJ) (78 atoms): 50 s on 8 vCPUs (Intel Xeon).", "rev-vdW-DF2 single point, with a search for lower electronic states, 2 runs (73 to 76 atoms): 44 to 45 s each on 16 vCPUs (AMD EPYC).", "RPBE single point, with a search for lower electronic states, 2 runs (73 to 76 atoms): 34 to 36 s each on 16 vCPUs (AMD EPYC).", "HSE06-D3(BJ) single point, with a search for lower electronic states, 2 runs (73 to 76 atoms): 15 s each on one H200.", "ωB97M-V single point, with a search for lower electronic states (73 atoms): 49 s on one H200.", "rev-vdW-DF2 single point of a molecule in the DFT code, with a search for lower electronic states, 2 runs (2 to 5 atoms): 8 to 17 s each on 8 vCPUs (AMD EPYC).", "RPBE single point of a molecule in the DFT code, with a search for lower electronic states, 2 runs (2 to 5 atoms): 5 to 10 s each on 8 vCPUs (AMD EPYC).", "HSE06-D3(BJ) single point of a molecule in the DFT code, with a search for lower electronic states, 2 runs (2 to 5 atoms): 14 to 16 s each on 8 vCPUs (AMD EPYC).", "rev-vdW-DF2 single points on 6 structures in the DFT code, with a search for lower electronic states (78 atoms): 478 s on 16 vCPUs (AMD EPYC).", "RPBE single points on 6 structures in the DFT code, with a search for lower electronic states (78 atoms): 240 s on 16 vCPUs (AMD EPYC).", "HSE06-D3(BJ) single points on 6 structures in the DFT code, with a search for lower electronic states (78 atoms): 82 s on one H100.", "r²SCAN+rVV10 force constants by finite differences in the DFT code, 7 runs (73 to 78 atoms): 685 to 1,443 s each on 16 vCPUs (AMD EPYC 9755, Intel Xeon 6975P-C).", "r²SCAN+rVV10 force constants by finite differences in the DFT code, 2 runs (2 to 5 atoms): 20 to 86 s each on 8 vCPUs (AMD EPYC).", "search for open lines to the bond with the learned potential PET-MAD and D3(BJ) (78 atoms): 747 s on 16 vCPUs (AMD EPYC)."]}